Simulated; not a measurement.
{"material": "amorphous La₀.₇Zr₀.₃O₁.₆₅ on Si₃Ge", "family": "amorphous insulators on silicon, germanium and other cubic channels", "design": {"channel": "Si3Ge", "host": "La", "guest": "Zr", "share": 0.3, "nitrogen": 0}, "what": "one periodic stack of amorphous La₀.₇Zr₀.₃O₁.₆₅ and Si₃Ge(001), with two interfaces", "formula": "La28Zr12Ge24O82Si64", "method": "A stack is periodic, with two abrupt interfaces on Si₃Ge(001), and has no native oxide, interlayer, hydrogen or fixed charge. The insulator has just enough extra anions to take the electrons of the faces' cut bonds. The channel is an unstrained, ordered cell of eight atoms, and not a random alloy. The insulator was melted and quenched between the faces by the learned potential PET-MAD, with every mass set to 25 u, under restraints that keep the channel whole, its back bonds free of anions, the anions apart and the film unpolarised. Then r²SCAN relaxed it for up to about eight steps at one k-point, with the channel's inner planes held, and lined up the two sides by the potentials at their atoms. The insulator's edges are medians over 6 cells of the glass alone, which PET-MAD quenched and r²SCAN relaxed. They are from PBE0 with 1/ε∞ of exact exchange, in one snapshot of PET-MAD's zero-point and 300 K vibrations. The channel's edges are HSE06's at r²SCAN's lattice, with the valence edge raised as spin–orbit coupling raises r²SCAN's. The code is our DFT code, but for the channel's lattice and spin–orbit shift and the glass's ε∞, which are VASP's.", "check_against_measurements": {"summary": "This method failed its check, against internal photoemission from one group on 12 channels and photoemission from seven groups on silicon. Between channels, a change in the insulator's conduction edge over the channel's valence edge was 0.68 eV off (root mean square), where 0.5 was allowed and predicting no change gives 0.70. A change of insulator was 0.69 eV off for electrons, against 0.64, and 0.87 for holes, against 0.92. Without silica, both were about twice as far off as predicting no change. Against internal photoemission, the conduction edges of insulators other than silica lay 0.5 eV too low on silicon, on average, and 0.5 eV too high on germanium. Barriers for holes were 0.7 eV too high on average, and Al₂O₃'s and HfO₂'s on silicon 0.9 to 2.3 eV too high. Nine of the alloy channels weren't compared, SiGe among them. The channel's gap, which the barrier for electrons subtracts, is unchecked, as are the density, the permittivity and the bonds.", "properties": {}}, "caveats": ["The potential feels no long-range field, and it sets where the ions near the interface end up, and so the interface's dipole. Melting eight pairs again in r²SCAN moved their mean barriers by up to 0.7 eV, and the standard errors leave that out.", "A stack has a gap if r²SCAN gives it over 0.3 eV at its one k-point. The others are averaged in, and the mean is unsound if they are the majority.", "By our own rule, a cell is partly crystallised if its cations' strongest Bragg peak is over half a perfect crystal's. Glassy ones have 0.15 to 0.4 of it, and some lie between.", "The hybrid's gaps of these glasses can miss those of real films by about 2 eV either way. Silica's is 9.9 eV against a measured 8.9 (Afanas'ev and Stesmans, 2000)."], "against_photoemission": "This very pair wasn't compared. In the check's AlLaO₃ on Si, the insulator's conduction edge over the channel's valence edge is within 0.1 eV of one group's measured value, and the barrier for holes is 0.36 eV above what follows from that group's gap of the insulator. In the check's LaLuO₃ on Si, the insulator's conduction edge over the channel's valence edge is 0.12 eV below one group's measured value, and the barrier for holes is 0.21 eV above what follows from that group's gap of the insulator. In the check's LaScO₃ on Si, the insulator's conduction edge over the channel's valence edge is 0.18 eV below one group's measured value, and the barrier for holes is within 0.1 eV of what follows from that group's gap of the insulator. This design may miss by another amount.", "this_stack": {"electron_barrier_ev": 2.142, "hole_barrier_ev": 2.412, "r2scan_gap_at_one_k_point_ev": 0.962}, "mean_of_all_stacks": {"electron_barrier_ev": 2.028, "hole_barrier_ev": 2.525, "percent_with_a_gap": 90.0}, "partly_crystallised": false, "strongest_bragg_peak_of_the_cations": 0.318, "mean_atom_of_the_channel_faces": {"bonds_to_insulator_anions": 2.0, "bonds_to_insulator_cations": 0.0, "bonds_along_the_face": 0.0, "share_with_under_four_bonds": 0.0}, "largest_force_left_ev_angstrom": 0.28, "quench_ps": 13.8, "structure_from_learned_potential": {"lattice_angstrom": [[10.99, 0.0, 0.0], [0.0, 10.99, 0.0], [0.0, 0.0, 31.337]], "sites_fractional": [["Si", 0.0302, 0.0103, 0.4425], ["Si", 0.2357, 0.2188, 0.4435], ["Si", 0.9871, 0.4635, 0.4431], ["Si", 0.2789, 0.7579, 0.4407], ["Si", 0.4872, 0.9692, 0.4391], ["Si", 0.7774, 0.2641, 0.4405], ["Si", 0.5353, 0.5172, 0.4379], ["Si", 0.7402, 0.7214, 0.4422], ["Ge", 0.1285, 0.3618, 0.3979], ["Si", 0.3811, 0.1208, 0.3985], ["Ge", 0.1301, 0.8655, 0.398], ["Si", 0.3861, 0.6218, 0.3959], ["Ge", 0.6365, 0.3704, 0.3955], ["Si", 0.8869, 0.1219, 0.3984], ["Ge", 0.6327, 0.8645, 0.3964], ["Si", 0.8829, 0.6149, 0.3991], ["Si", 0.0006, 0.2467, 0.3512], ["Ge", 0.2521, 0.9996, 0.3518], ["Si", 0.9987, 0.7461, 0.3531], ["Ge", 0.2515, 0.4986, 0.3528], ["Si", 0.5006, 0.2491, 0.3528], ["Ge", 0.7545, 0.0017, 0.3527], ["Si", 0.5012, 0.7489, 0.3505], ["Ge", 0.7552, 0.5019, 0.3504], ["Si", 0.1236, 0.1264, 0.3069], ["Si", 0.3764, 0.3736, 0.3069], ["Si", 0.1236, 0.6264, 0.3069], ["Si", 0.3764, 0.8736, 0.3069], ["Si", 0.6236, 0.1264, 0.3069], ["Si", 0.8764, 0.3736, 0.3069], ["Si", 0.6236, 0.6264, 0.3069], ["Si", 0.8764, 0.8736, 0.3069], ["Si", 0.9986, 0.0014, 0.264], ["Si", 0.2514, 0.2486, 0.264], ["Si", 0.9986, 0.5014, 0.264], ["Si", 0.2514, 0.7486, 0.264], ["Si", 0.4986, 0.0014, 0.264], ["Si", 0.7514, 0.2486, 0.264], ["Si", 0.4986, 0.5014, 0.264], ["Si", 0.7514, 0.7486, 0.264], ["Ge", 0.1236, 0.3736, 0.2202], ["Si", 0.3764, 0.1264, 0.2202], ["Ge", 0.1236, 0.8736, 0.2202], ["Si", 0.3764, 0.6264, 0.2202], ["Ge", 0.6236, 0.3736, 0.2202], ["Si", 0.8764, 0.1264, 0.2202], ["Ge", 0.6236, 0.8736, 0.2202], ["Si", 0.8764, 0.6264, 0.2202], ["Si", 0.9986, 0.2486, 0.1754], ["Ge", 0.2514, 0.0014, 0.1754], ["Si", 0.9986, 0.7486, 0.1754], ["Ge", 0.2514, 0.5014, 0.1754], ["Si", 0.4986, 0.2486, 0.1754], ["Ge", 0.7514, 0.0014, 0.1754], ["Si", 0.4986, 0.7486, 0.1754], ["Ge", 0.7514, 0.5014, 0.1754], ["Si", 0.1236, 0.1264, 0.1315], ["Si", 0.3764, 0.3736, 0.1315], ["Si", 0.1236, 0.6264, 0.1315], ["Si", 0.3764, 0.8736, 0.1315], ["Si", 0.6236, 0.1264, 0.1315], ["Si", 0.8764, 0.3736, 0.1315], ["Si", 0.6236, 0.6264, 0.1315], ["Si", 0.8764, 0.8736, 0.1315], ["Si", 0.9973, 0.0023, 0.09], ["Si", 0.2518, 0.2476, 0.0884], ["Si", 0.9955, 0.5029, 0.0873], ["Si", 0.2508, 0.75, 0.0883], ["Si", 0.4956, 0.0043, 0.0858], ["Si", 0.7457, 0.2551, 0.0885], ["Si", 0.4949, 0.5066, 0.0886], ["Si", 0.7485, 0.7514, 0.0888], ["Ge", 0.1197, 0.3689, 0.0457], ["Si", 0.3738, 0.1325, 0.0401], ["Ge", 0.1147, 0.8673, 0.0464], ["Si", 0.3786, 0.6354, 0.043], ["Ge", 0.6126, 0.3767, 0.0442], ["Si", 0.8793, 0.1361, 0.0481], ["Ge", 0.6197, 0.8711, 0.0431], ["Si", 0.8716, 0.6324, 0.0436], ["Si", 0.0104, 0.2357, 0.9997], ["Ge", 0.2146, 0.0178, 0.0026], ["Si", 0.9773, 0.7671, 0.9981], ["Ge", 0.2604, 0.4877, 0.0041], ["Si", 0.4745, 0.2796, 0.9958], ["Ge", 0.7739, 0.991, 0.0058], ["Si", 0.5102, 0.7422, 0.9947], ["Ge", 0.7203, 0.5289, 0.0007], ["O", 0.0786, 0.1435, 0.7183], ["O", 0.747, 0.0458, 0.9537], ["O", 0.2394, 0.7019, 0.4868], ["O", 0.4585, 0.6143, 0.5625], ["Zr", 0.3067, 0.8505, 0.906], ["O", 0.4275, 0.8369, 0.7437], ["Zr", 0.1002, 0.1302, 0.6527], ["La", 0.7707, 0.0103, 0.5165], ["O", 0.2169, 0.3563, 0.6845], ["O", 0.6488, 0.12, 0.8719], ["O", 0.376, 0.3841, 0.981], ["O", 0.8769, 0.2815, 0.7837], ["O", 0.395, 0.7721, 0.6629], ["O", 0.1638, 0.5166, 0.8673], ["La", 0.3372, 0.4767, 0.8963], ["O", 0.22, 0.9495, 0.9516], ["La", 0.2823, 0.1947, 0.7363], ["Zr", 0.3199, 0.6629, 0.6057], ["O", 0.1789, 0.7093, 0.6493], ["O", 0.0966, 0.1228, 0.9837], ["O", 0.446, 0.367, 0.56], ["O", 0.9168, 0.0998, 0.5624], ["O", 0.0227, 0.0999, 0.8507], ["La", 0.0022, 0.5124, 0.9189], ["Zr", 0.2615, 0.7679, 0.7155], ["O", 0.1366, 0.2255, 0.5937], ["O", 0.8903, 0.6013, 0.5658], ["Zr", 0.5707, 0.9592, 0.7509], ["La", 0.1244, 0.0632, 0.5479], ["Zr", 0.134, 0.253, 0.8381], ["O", 0.1349, 0.1122, 0.4586], ["O", 0.132, 0.8849, 0.7096], ["O", 0.953, 0.4999, 0.6719], ["La", 0.2956, 0.4858, 0.5118], ["O", 0.3523, 0.8274, 0.5758], ["O", 0.589, 0.2929, 0.7985], ["La", 0.0004, 0.7075, 0.5141], ["O", 0.152, 0.3492, 0.7828], ["O", 0.8779, 0.3673, 0.4563], ["La", 0.7448, 0.2504, 0.9277], ["Zr", 0.5624, 0.4592, 0.778], ["O", 0.5465, 0.2414, 0.9537], ["O", 0.9105, 0.9238, 0.7815], ["O", 0.1492, 0.8672, 0.871], ["O", 0.4565, 0.8206, 0.9555], ["O", 0.6545, 0.8607, 0.561], ["O", 0.6929, 0.772, 0.7415], ["La", 0.5055, 0.2087, 0.5181], ["O", 0.6265, 0.7415, 0.8657], ["O", 0.4774, 0.5995, 0.7342], ["O", 0.525, 0.3118, 0.6484], ["O", 0.7702, 0.4767, 0.9502], ["Zr", 0.805, 0.1803, 0.6081], ["O", 0.898, 0.778, 0.6651], ["La", 0.658, 0.5545, 0.8884], ["O", 0.4677, 0.105, 0.7575], ["Zr", 0.3436, 0.4818, 0.7012], ["Zr", 0.5539, 0.7353, 0.6946], ["O", 0.3553, 0.6909, 0.8832], ["O", 0.382, 0.865, 0.4538], ["O", 0.7987, 0.7761, 0.4856], ["Zr", 0.8518, 0.4283, 0.8215], ["O", 0.6073, 0.6381, 0.9763], ["O", 0.7181, 0.0755, 0.7498], ["O", 0.964, 0.258, 0.6501], ["La", 0.8074, 0.1004, 0.8173], ["O", 0.2398, 0.1173, 0.8058], ["O", 0.7343, 0.3685, 0.8682], ["O", 0.964, 0.0082, 0.6482], ["O", 0.6241, 0.6306, 0.4569], ["O", 0.7128, 0.2001, 0.4807], ["O", 0.4181, 0.946, 0.8708], ["O", 0.9946, 0.8257, 0.5775], ["O", 0.293, 0.2795, 0.869], ["O", 0.0188, 0.7215, 0.9519], ["O", 0.4811, 0.448, 0.4786], ["O", 0.9877, 0.3593, 0.8602], ["La", 0.9958, 0.3406, 0.7222], ["O", 0.6615, 0.6427, 0.6532], ["La", 0.6204, 0.2426, 0.7098], ["O", 0.2846, 0.2704, 0.4887], ["O", 0.1753, 0.9796, 0.6151], ["La", 0.5935, 0.4608, 0.6045], ["La", 0.629, 0.9297, 0.901], ["O", 0.7033, 0.5523, 0.8067], ["La", 0.7875, 0.7482, 0.6005], ["O", 0.5981, 0.9166, 0.6847], ["La", 0.9895, 0.4388, 0.6053], ["La", 0.0008, 0.9533, 0.9118], ["La", 0.7915, 0.7656, 0.8167], ["La", 0.4589, 0.1584, 0.8349], ["O", 0.8314, 0.9143, 0.8717], ["O", 0.9511, 0.3003, 0.9588], ["O", 0.2999, 0.1244, 0.6649], ["La", 0.841, 0.9623, 0.7045], ["O", 0.1996, 0.5248, 0.9541], ["O", 0.6926, 0.4356, 0.7268], ["O", 0.6665, 0.1338, 0.5674], ["O", 0.6102, 0.9201, 0.811], ["O", 0.9451, 0.5381, 0.7743], ["O", 0.989, 0.9533, 0.4883], ["Zr", 0.0608, 0.8436, 0.6375], ["La", 0.1419, 0.5689, 0.7986], ["La", 0.495, 0.7872, 0.5238], ["O", 0.0551, 0.5113, 0.4859], ["O", 0.4259, 0.362, 0.7391], ["La", 0.1162, 0.9465, 0.7976], ["O", 0.2177, 0.5893, 0.7273], ["O", 0.5441, 0.9986, 0.4861], ["La", 0.3296, 0.2951, 0.6147], ["O", 0.2028, 0.5466, 0.5756], ["O", 0.3756, 0.1145, 0.5698], ["O", 0.7427, 0.1271, 0.6642], ["O", 0.8894, 0.8844, 0.9863], ["O", 0.2316, 0.7647, 0.7849], ["La", 0.8225, 0.6017, 0.7119], ["O", 0.7863, 0.36, 0.6], ["La", 0.4475, 0.743, 0.8168], ["O", 0.8679, 0.5931, 0.8666], ["O", 0.3976, 0.5255, 0.6422], ["O", 0.4634, 0.5258, 0.8306], ["La", 0.4108, 0.9817, 0.6235]]}, "structure_after_r2scan": {"lattice_angstrom": [[10.99, 0.0, 0.0], [0.0, 10.99, 0.0], [0.0, 0.0, 31.337]], "sites_fractional": [["Si", 0.0295, 0.0113, 0.4402], ["Si", 0.2359, 0.2218, 0.4416], ["Si", 0.9836, 0.4704, 0.4419], ["Si", 0.2808, 0.758, 0.439], ["Si", 0.4857, 0.9734, 0.4377], ["Si", 0.7789, 0.2647, 0.4397], ["Si", 0.5333, 0.5178, 0.436], ["Si", 0.7363, 0.7232, 0.4393], ["Ge", 0.127, 0.3665, 0.3978], ["Si", 0.3815, 0.1242, 0.3973], ["Ge", 0.1285, 0.8635, 0.3973], ["Si", 0.3866, 0.6232, 0.3941], ["Ge", 0.6363, 0.3701, 0.395], ["Si", 0.8869, 0.1235, 0.3971], ["Ge", 0.6301, 0.868, 0.3953], ["Si", 0.8802, 0.617, 0.3973], ["Si", 0.0017, 0.2483, 0.3507], ["Ge", 0.252, 0.9997, 0.3517], ["Si", 0.9981, 0.7459, 0.352], ["Ge", 0.2514, 0.4995, 0.352], ["Si", 0.5013, 0.2501, 0.3518], ["Ge", 0.7548, 0.0029, 0.3519], ["Si", 0.5016, 0.7502, 0.3494], ["Ge", 0.7544, 0.5015, 0.3496], ["Si", 0.1236, 0.1264, 0.3069], ["Si", 0.3764, 0.3736, 0.3069], ["Si", 0.1236, 0.6264, 0.3069], ["Si", 0.3764, 0.8736, 0.3069], ["Si", 0.6236, 0.1264, 0.3069], ["Si", 0.8764, 0.3736, 0.3069], ["Si", 0.6236, 0.6264, 0.3069], ["Si", 0.8764, 0.8736, 0.3069], ["Si", 0.9986, 0.0014, 0.264], ["Si", 0.2514, 0.2486, 0.264], ["Si", 0.9986, 0.5014, 0.264], ["Si", 0.2514, 0.7486, 0.264], ["Si", 0.4986, 0.0014, 0.264], ["Si", 0.7514, 0.2486, 0.264], ["Si", 0.4986, 0.5014, 0.264], ["Si", 0.7514, 0.7486, 0.264], ["Ge", 0.1236, 0.3736, 0.2202], ["Si", 0.3764, 0.1264, 0.2202], ["Ge", 0.1236, 0.8736, 0.2202], ["Si", 0.3764, 0.6264, 0.2202], ["Ge", 0.6236, 0.3736, 0.2202], ["Si", 0.8764, 0.1264, 0.2202], ["Ge", 0.6236, 0.8736, 0.2202], ["Si", 0.8764, 0.6264, 0.2202], ["Si", 0.9986, 0.2486, 0.1754], ["Ge", 0.2514, 0.0014, 0.1754], ["Si", 0.9986, 0.7486, 0.1754], ["Ge", 0.2514, 0.5014, 0.1754], ["Si", 0.4986, 0.2486, 0.1754], ["Ge", 0.7514, 0.0014, 0.1754], ["Si", 0.4986, 0.7486, 0.1754], ["Ge", 0.7514, 0.5014, 0.1754], ["Si", 0.1236, 0.1264, 0.1315], ["Si", 0.3764, 0.3736, 0.1315], ["Si", 0.1236, 0.6264, 0.1315], ["Si", 0.3764, 0.8736, 0.1315], ["Si", 0.6236, 0.1264, 0.1315], ["Si", 0.8764, 0.3736, 0.1315], ["Si", 0.6236, 0.6264, 0.1315], ["Si", 0.8764, 0.8736, 0.1315], ["Si", 0.9969, 0.002, 0.0901], ["Si", 0.2493, 0.25, 0.0885], ["Si", 0.9947, 0.5037, 0.0875], ["Si", 0.2497, 0.7508, 0.0882], ["Si", 0.4945, 0.0048, 0.0855], ["Si", 0.745, 0.2555, 0.0887], ["Si", 0.4951, 0.506, 0.0885], ["Si", 0.7446, 0.7549, 0.088], ["Ge", 0.1173, 0.3704, 0.0451], ["Si", 0.3709, 0.1345, 0.0405], ["Ge", 0.1137, 0.8682, 0.046], ["Si", 0.3751, 0.6326, 0.0429], ["Ge", 0.6135, 0.3768, 0.0437], ["Si", 0.8768, 0.1353, 0.0483], ["Ge", 0.6151, 0.8738, 0.0401], ["Si", 0.8693, 0.6336, 0.0443], ["Si", 0.0057, 0.2365, 0.0], ["Ge", 0.2111, 0.0218, 0.0031], ["Si", 0.9741, 0.7673, 0.9988], ["Ge", 0.2595, 0.4857, 0.0027], ["Si", 0.4739, 0.2793, 0.9963], ["Ge", 0.7732, 0.9943, 0.004], ["Si", 0.5035, 0.7365, 0.9936], ["Ge", 0.7198, 0.5304, 0.0008], ["O", 0.0555, 0.1519, 0.7148], ["O", 0.7573, 0.052, 0.9512], ["O", 0.2505, 0.7017, 0.4858], ["O", 0.4412, 0.6183, 0.5605], ["Zr", 0.2878, 0.8447, 0.9062], ["O", 0.4041, 0.8581, 0.7457], ["Zr", 0.091, 0.1471, 0.6486], ["La", 0.7775, 0.0126, 0.5196], ["O", 0.2034, 0.3752, 0.686], ["O", 0.6403, 0.1361, 0.8715], ["O", 0.3778, 0.3848, 0.9797], ["O", 0.8565, 0.3017, 0.7798], ["O", 0.355, 0.7595, 0.6679], ["O", 0.1551, 0.4747, 0.8649], ["La", 0.3369, 0.4772, 0.8954], ["O", 0.2196, 0.9543, 0.9525], ["La", 0.2673, 0.2099, 0.7352], ["Zr", 0.3068, 0.6611, 0.6065], ["O", 0.1344, 0.7063, 0.6263], ["O", 0.0922, 0.1248, 0.9828], ["O", 0.4519, 0.3724, 0.5604], ["O", 0.9197, 0.1294, 0.5578], ["O", 0.0173, 0.122, 0.8552], ["La", 0.9932, 0.5119, 0.9198], ["Zr", 0.2393, 0.7885, 0.7211], ["O", 0.1333, 0.2481, 0.5921], ["O", 0.8825, 0.6138, 0.5661], ["Zr", 0.5613, 0.9713, 0.748], ["La", 0.1263, 0.0976, 0.5432], ["Zr", 0.1307, 0.2817, 0.8407], ["O", 0.1356, 0.1132, 0.454], ["O", 0.1155, 0.895, 0.6978], ["O", 0.9293, 0.5194, 0.6736], ["La", 0.2963, 0.4874, 0.5126], ["O", 0.3454, 0.8293, 0.5798], ["O", 0.5805, 0.3037, 0.7959], ["La", 0.985, 0.7202, 0.5154], ["O", 0.1363, 0.3669, 0.7836], ["O", 0.8772, 0.3706, 0.4547], ["La", 0.7394, 0.2629, 0.9257], ["Zr", 0.5496, 0.4743, 0.7793], ["O", 0.5466, 0.2338, 0.9552], ["O", 0.9072, 0.9404, 0.7833], ["O", 0.1246, 0.879, 0.8757], ["O", 0.4431, 0.7998, 0.952], ["O", 0.6465, 0.8624, 0.558], ["O", 0.6612, 0.7902, 0.7433], ["La", 0.5107, 0.2089, 0.5218], ["O", 0.6177, 0.761, 0.8643], ["O", 0.4515, 0.6189, 0.7417], ["O", 0.5212, 0.316, 0.6486], ["O", 0.7713, 0.4822, 0.9497], ["Zr", 0.8089, 0.1936, 0.6085], ["O", 0.8814, 0.8067, 0.6651], ["La", 0.6539, 0.5733, 0.8891], ["O", 0.4579, 0.1205, 0.751], ["Zr", 0.3252, 0.5027, 0.7045], ["Zr", 0.5271, 0.7453, 0.696], ["O", 0.3088, 0.6899, 0.874], ["O", 0.3794, 0.8697, 0.4504], ["O", 0.798, 0.7811, 0.4815], ["Zr", 0.8388, 0.4441, 0.8207], ["O", 0.6047, 0.6352, 0.976], ["O", 0.7107, 0.0809, 0.7489], ["O", 0.9629, 0.2824, 0.6477], ["La", 0.7942, 0.1195, 0.8164], ["O", 0.229, 0.1393, 0.8054], ["O", 0.7147, 0.3876, 0.8671], ["O", 0.9471, 0.0367, 0.6401], ["O", 0.624, 0.6293, 0.4542], ["O", 0.7143, 0.1984, 0.4792], ["O", 0.3971, 0.9391, 0.8703], ["O", 0.949, 0.8536, 0.5737], ["O", 0.3023, 0.2842, 0.868], ["O", 0.0152, 0.7135, 0.9538], ["O", 0.4756, 0.4467, 0.4755], ["O", 0.9595, 0.3621, 0.8609], ["La", 0.9867, 0.3608, 0.7207], ["O", 0.6402, 0.6566, 0.6561], ["La", 0.6155, 0.2583, 0.7114], ["O", 0.278, 0.2676, 0.4886], ["O", 0.16, 0.9942, 0.6093], ["La", 0.5923, 0.4664, 0.6068], ["La", 0.6159, 0.947, 0.8998], ["O", 0.6961, 0.5715, 0.8054], ["La", 0.7673, 0.7572, 0.6026], ["O", 0.5535, 0.9228, 0.6806], ["La", 0.9905, 0.4626, 0.6064], ["La", 0.9849, 0.9807, 0.9151], ["La", 0.7861, 0.7813, 0.8174], ["La", 0.4515, 0.1634, 0.8305], ["O", 0.819, 0.9324, 0.871], ["O", 0.9457, 0.2998, 0.9588], ["O", 0.2807, 0.1385, 0.6641], ["La", 0.8672, 0.9978, 0.7065], ["O", 0.1966, 0.5225, 0.9529], ["O", 0.6693, 0.462, 0.7269], ["O", 0.6706, 0.1346, 0.5694], ["O", 0.5843, 0.9507, 0.8112], ["O", 0.9363, 0.5593, 0.7758], ["O", 0.9899, 0.9594, 0.4867], ["Zr", 0.0411, 0.8603, 0.6307], ["La", 0.1293, 0.5869, 0.8022], ["La", 0.4782, 0.7959, 0.5249], ["O", 0.0484, 0.5253, 0.484], ["O", 0.4065, 0.381, 0.7416], ["La", 0.1062, 0.9699, 0.8078], ["O", 0.1911, 0.6099, 0.7276], ["O", 0.5388, 0.0042, 0.4848], ["La", 0.3244, 0.3155, 0.6151], ["O", 0.2116, 0.5147, 0.579], ["O", 0.368, 0.1225, 0.5691], ["O", 0.7479, 0.1527, 0.6675], ["O", 0.8878, 0.8848, 0.9857], ["O", 0.2053, 0.7856, 0.7866], ["La", 0.8056, 0.6255, 0.714], ["O", 0.7803, 0.3711, 0.5984], ["La", 0.4384, 0.7592, 0.8166], ["O", 0.8657, 0.6065, 0.8661], ["O", 0.3904, 0.5307, 0.6456], ["O", 0.4687, 0.538, 0.8359], ["La", 0.3887, 0.9908, 0.6251]]}, "definitions": "The barrier for holes is the channel's valence edge less the insulator's, and that for electrons is the insulator's conduction edge less the channel's. By our own rule, the glass's valence edge passes over one filled level for every 20 anions, which in oxides usually puts it 0.2 to 0.7 eV under the highest, and with nitrogen can put it further. Its conduction edge passes over up to as many empty levels that are spread over fewer than ten atoms.", "run_times": ["r²SCAN and HSE06 on the channel's crystal in our DFT code (8 atoms): 120 s on 16 vCPUs (Intel Xeon).", "melt, quench and vibrations of the glass with PET-MAD, 6 runs (98 atoms): 1,840 to 1,894 s each on 4 vCPUs (AMD EPYC).", "r²SCAN relaxation of the glass in our DFT code, 6 runs (98 atoms): 285 to 915 s each on 16 vCPUs (AMD EPYC, Intel Xeon).", "levels of the glass in our DFT code, once with HSE06 and twice with dielectric-dependent PBE0, 6 runs (98 atoms): 290 to 583 s each on 16 vCPUs (AMD EPYC).", "melt and quench of the insulator on the channel with PET-MAD, 10 runs (210 atoms): 434 to 1,147 s each on 16 vCPUs (AMD EPYC, Intel Xeon).", "r²SCAN relaxation of the stack in our DFT code, 10 runs (210 atoms): 219 to 472 s each on 16 vCPUs (AMD EPYC, Intel Xeon)."]}